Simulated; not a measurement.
{"formula": "Sc6Ag5Bi", "space_group": "Immm", "property": "orbital make-up of the electronic states", "method": {"name": "r²SCAN, with Löwdin's projections of the states", "program": "our DFT code", "known_error": "In our tests on 61 crystals, our DFT code and VASP agreed within 0.05 eV on a centre and 1 point on a share nine times in ten, but another choice of orbitals often changes a share by 10 to 60% of itself, and typically moves a centre by 0.1 eV, or by 0.3 for an early metal's d and 0.7 for a metal's p."}, "notes": ["Our DFT code projects the states on free atoms' orbitals, made orthogonal by Löwdin's method, and our own script averages over energy, so counts and shares are approximate.", "A shell's centre is the mean energy of the middle 80% of its filled states, over all its element's atoms, and its marks are the means around their 10% and 90% points. Its count includes its share of the bonds, so a formally empty shell has one too.", "Energies are from the Fermi level, and states are counted down to −12 eV, or −17 for Sc 3d, Bi 6s and Bi 6p. A shell may have gaps between its marks, so its centre is a mean and needn't be a level. Weight in a distant band can pull a mark far out, and the centre too.", "Densities of states are of both spins, and are converged to about 5%, except beside narrow peaks and in dips. Those at the Fermi level are averaged over about 0.1 eV, so beside a steep edge they take in its tail.", "The rest of the states lies in shells that aren't named, such as most elements' outer s, or in no orbital, as between the atoms. Most metals' empty p shells aren't projected on, so their neighbours' counts and shares take in part of that weight.", "The d shell of Sc is wide enough to take in part of the neighbours' states, so its weight in the filled states and at the Fermi level can be too high.", "These states are calculated without spin–orbit coupling, which would split Bi 6p."], "values": {"filled_shells": {"Sc 3d": {"electrons_per_atom": 1.9, "centre_eV": -1.82, "lower_mark_eV": -5.4, "upper_mark_eV": -0.2}, "Ag 4d": {"electrons_per_atom": 9.7, "centre_eV": -5.33, "lower_mark_eV": -5.8, "upper_mark_eV": -4.7}, "Bi 6s": {"electrons_per_atom": 1.7, "centre_eV": -11.99, "lower_mark_eV": -12.1, "upper_mark_eV": -8.7}, "Bi 6p": {"electrons_per_atom": 4.0, "centre_eV": -3.54, "lower_mark_eV": -5.8, "upper_mark_eV": -1.5}}, "states_at_the_fermi_level_per_eV_per_atom": 0.77, "mean_states_per_eV_per_atom_in_ranges_from_the_fermi_level": {"−1.5 to 0 eV": 0.57, "−0.3 to 0 eV": 0.65, "0 to 0.3 eV": 1.05, "0 to 1.5 eV": 1.21}, "shares_at_the_fermi_level_percent": {"Sc 3d": 74, "Ag 4d": 4, "Bi 6p": 2, "the rest": 20}, "states_at_the_fermi_level_per_eV_per_atom_of_its_element": {"Sc 3d": 1.14, "Ag 4d": 0.074, "Bi 6s": 0.012, "Bi 6p": 0.16}}, "structure": {"cell": {"a": 4.882, "b": 6.904, "c": 14.785}, "sites": [["Sc", "4g", 0, 0.2377, 0], ["Sc", "8l", 0, 0.2554, 0.3287], ["Ag", "2b", 0, 0.5, 0.5], ["Ag", "4i", 0, 0, 0.1656], ["Ag", "4j", 0.5, 0, 0.3261], ["Bi", "2c", 0.5, 0.5, 0]], "relaxed_in": "r²SCAN", "starting_structure": "a calculated one from the Alexandria database"}, "ground_state": {"method": "r²SCAN", "program": "our DFT code", "energy_above_hull_meV_per_atom": 49, "magnetic_order": "none"}, "notes_on_the_results": {"notes": ["Within 1.5 eV of the Fermi level the density of states, per eV and atom and averaged over about 0.1 eV, is highest (1.70) at +0.35 eV. It stays above half of that from +0.08 to +0.47 eV. Within 1.5 eV of the Fermi level it is lowest (0.32) at the lower end of that range."]}, "run_times": {"this_property": ["Our DFT code, r²SCAN single point with density of states (12 atoms, 8×8×8 k-mesh, 14×14×14 k-mesh for the density of states): 62 s on 16 vCPUs (AMD EPYC)."]}}